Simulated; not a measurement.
{"formula": "FrAuPo2", "space_group": "P4/mbm", "property": "refractive index and optical absorption", "method": {"name": "r²SCAN with spin–orbit coupling, by independent particles, with the shift that would give HSE06's gap without the coupling, and without excitons, local fields or phonons", "program": "dft", "known_error": "In our tests it missed 15 measured gaps of compounds of Tl, Pb or Bi by 0.4 eV on average, mostly too low, and eight refractive indices were 4% too high."}, "notes": ["Each transition is smeared by 0.1 eV, which limits how well an onset is placed.", "The remaining notes are on the crystal's structure and ground state.", "Nearly all the compounds of Fr and Po from which the hull is built are copies of like elements' compounds, so a missing competing phase is likelier than usual.", "The ground state's two gaps alone don't show whether spin–orbit coupling has inverted the bands.", "Without spin–orbit coupling, the gap in r²SCAN+rVV10 of a compound of Pb, Bi or Po can be far wider than the real one, as it is in PbTe and Bi₂Te₃.", "With spin–orbit coupling a gap in r²SCAN+rVV10 is usually too narrow, unless the bands are inverted, so it needn't be nearer the real one than the gap without."], "values": {"refractive_index_at_long_wavelengths": 3.43, "electronic_permittivity": 11.8, "refractive_index_at_589_nm": 2.78, "refractive_index_at_589_nm_by_polarisation": {"across c": 2.9, "along c": 2.88}, "birefringence_at_long_wavelengths": 1.491, "birefringence_at_589_nm": 0.013, "abbe_number": null, "onset_of_direct_absorption_at_1_per_μm_eV": 1.02, "onset_above_band_gap_eV": 0.75, "onset_of_direct_absorption_at_10_per_μm_eV": 1.15, "direct_absorption_at_589_nm_per_μm": 43, "efficiency_of_an_ideal_solar_cell_0.5_μm_thick_by_direct_absorption_percent": 2.4}, "structure": {"cell": {"a": 8.892, "c": 4.172}, "sites": [["Fr", "2a", 0, 0, 0], ["Au", "2d", 0, 0.5, 0], ["Po", "4h", 0.1442, 0.6442, 0.5]], "relaxed_in": "r²SCAN+rVV10", "starting_structure": "a guess, made by putting other elements into another crystal's structure, with its cell estimated from like compounds, by learned potentials and a fit to DFT's volumes"}, "ground_state": {"method": "r²SCAN+rVV10", "program": "dft", "energy_above_hull_meV_per_atom": 49, "magnetic_order": "none"}, "notes_on_the_results": {"notes": ["Every transition is moved up by 0.30 eV, which without the coupling would make the least direct gap 1.39 eV, as in HSE06. The coupling narrows r²SCAN's least direct gap by 0.37 eV, to 0.72 eV, which the shift makes 1.02 eV. It narrows r²SCAN's band gap by 0.68 eV, and the same change turns the 0.95 eV in HSE06 into 0.27 eV.", "Up to 8 eV, the mean ε₂, smoothed by 0.1 eV, has peaks of 14 at 1.4 eV, 12 at 2.0 eV and 6.2 at 5.0 eV.", "Light of 589 nm lies above the direct gap, so the index there is the real part of a complex one, which we haven't tested and which can change fast with the wavelength. The mean index doesn't rise from 656 nm to 486, where it is 3.48 and 2.20, so it has no Abbe number.", "Sunlight (AM1.5G) offers 69.0 mA/cm² above the band gap of 0.27 eV, of which a film 500 nm thick on a mirror, with no reflection at its front, absorbs 46.9 by direct transitions. With only the radiative loss of a perfect absorber with that gap, a film's efficiency would be 2.4%. With so indirect a gap a real film also absorbs with a phonon's help, as silicon does, and could be far more efficient.", "Without the coupling, by the same functional and shift, absorption would reach 1 per μm at 1.39 eV, which is 0.44 eV above its band gap of 0.95 eV; at 589 nm the absorption would be 39 per μm and the index 3.41; a film's efficiency would be 20.0%."]}, "run_times": {"this_property": ["r²SCAN single point, 2 runs (8 atoms): 11 s (32 k-points) and 32 s (108 k-points) on 4 vCPUs (Intel Xeon).", "r²SCAN single point with band energies, 2 runs (8 atoms, 72 k-points): 37 s (bands at 20 k-points) and 53 s (bands at 67 k-points) on 4 vCPUs (Intel Xeon).", "HSE06 single point with band energies (8 atoms, 54 k-points, bands at 8 k-points): 41 s on 32 vCPUs (Intel Xeon).", "r²SCAN+SOC single point with band energies (8 atoms, 63 k-points, with a search for the band edges over many further k-points): 12 min on 16 vCPUs (Intel Xeon).", "r²SCAN+SOC ground state and band symmetries (8 atoms, 96 k-points): 2.5 min on 16 vCPUs (Intel Xeon).", "r²SCAN+SOC single point with independent-particle optics (8 atoms, 108 k-points, 2,916-point k-mesh for the optics, 112 empty bands): 19 min on 32 vCPUs (AMD EPYC).", "r²SCAN single point with independent-particle optics (8 atoms, 108 k-points, 2,916-point k-mesh for the optics, 56 empty bands): 4.2 min on 16 vCPUs (Intel Xeon).", "r²SCAN single point with independent-particle optics (8 atoms, 108 k-points, 56 empty bands, k·p interpolation between the k-points): 5.4 min on 4 vCPUs (AMD EPYC).", "Together these used 16 vCPU-hours."]}}